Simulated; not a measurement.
{"formula": "MnB2", "space_group": "P6/mmm", "property": "dilute substitutional solute", "of": {"solute": "Y", "on_the_site_of": "Mn"}, "method": {"name": "r²SCAN supercell, relaxed in a fixed cell and corrected for its strain", "program": "dft", "known_error": "In pure non-magnetic metals, plain r²SCAN missed 22 measured heats of solution by 0.13 eV on average and up to 0.5, 32 changes of volume by 0.6 Å³ and up to 3.8, with transition metals' the worst, and 18 bindings with a vacancy by 0.07 eV and up to 0.2, and all three heats at saturation were 0.3 to 0.7 eV too high; no compound was checked; no magnet was checked in this functional."}, "notes": ["One atom of Y took the place of one of Mn in an antiferromagnetic supercell of 96 atoms that repeats every 10.0 Å, and the atoms were relaxed in the fixed cell.", "The remaining notes are on the crystal's structure and ground state.", "r²SCAN can give a metal moments that are too large, or that the real one lacks, and can choose the wrong order."], "values": {"replaces": "Mn", "heat_of_solution_from_its_element_eV": 0.51, "chemical_potential_of_the_replaced_atom_for_that_heat_from_its_element_eV": -0.86, "heat_of_solution_at_saturation_eV": 3.48, "change_of_volume_Å3_per_solute_atom": 13.7}, "structure": {"cell": {"a": 3.005, "c": 3.02}, "sites": [["Mn", "1a", 0, 0, 0], ["B", "2d", "1/3", "2/3", 0.5]], "relaxed_in": "r²SCAN", "starting_structure": "a measured one from the Crystallography Open Database"}, "ground_state": {"method": "r²SCAN", "program": "dft", "energy_above_hull_meV_per_atom": 3, "magnetic_order": "antiferromagnetic"}, "notes_on_the_results": {"notes": ["Its heat of solution on Mn is 0.51 eV, counted from hcp Y (space group P6_3/mmc, ferromagnetic in r²SCAN, unlike the real metal; the moments lower that metal by about 40 meV per Y atom). That is for the growth of the host that favours the solute most, with a chemical potential, counted from the element at 0 K, of −0.86 eV for Mn, in equilibrium with solid MnB₄ from the Materials Project and solid MnB from the Materials Project. At saturation the heat on Mn is 3.48 eV, with chemical potentials, counted from the elements at 0 K, of −2.98 eV for Y and −0.86 eV for Mn, in equilibrium with solid MnB₄ from the Materials Project and solid YB₄ from the Materials Project. The higher the heat at saturation, the less dissolves there. The other elements' sites weren't calculated, and may be cheaper.", "Relaxing moves the nearest atoms: 12 B by 0.11 Å outwards. The Y stays on the site, and as nearest neighbours has 12 B at 2.41 Å. By the cell's stress and the host's bulk modulus, each atom of Y would swell the crystal by 13.7 Å³, or 174% of a mean atom's volume. For the fixed cell's strain, 0.10 eV has been taken off its energy there. For a large misfit, larger cells changed the heats by up to 0.2 eV in our three tests, and may change them by more. The Y itself has next to no moment. The cell has a net moment of 3.00 μB.", "No site between the atoms was calculated. The cell was relaxed again after the Y had been pushed 0.3 Å off its place, so that no symmetry could hold it. That gained no more than 0.02 eV. A lower form may still have been missed. Zero-point motion and the entropy of vibrations are left out."]}, "run_times": {"this_property": ["Choice of a supercell: 2 s on 16 vCPUs (AMD EPYC).", "r²SCAN single point (6 atoms, 3,072 k-points, spin-polarised): 23 s on 16 vCPUs (AMD EPYC).", "r²SCAN single point, 3 runs (spin-polarised): from 23 s (6 atoms, 3,072 k-points) to 2.5 min (96 atoms, 192 k-points) on 16 vCPUs (AMD EPYC), summing to 3.5 min.", "r²SCAN relaxation in a fixed cell, 3 runs (96 atoms, 3×3×3 k-mesh, spin-polarised): from 37 s (4 steps) to 2.5 min (5 steps) on 16 vCPUs (AMD EPYC), summing to 4.0 min.", "Together these used 2.1 vCPU-hours.", "Its runs, timed or not, include those on the perfect crystal, but not any shared ones behind its elements' energies and its competing phases."]}}